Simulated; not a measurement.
{"formula": "K2Ge3Te5", "space_group": "C2/m", "property": "relaxed structure and formation energy", "method": {"name": "r²SCAN+rVV10", "program": "dft"}, "notes": ["A learned potential took the relaxation's first steps, and DFT finished it. No distortion of lower symmetry was looked for, except any that an order of spins or orbitals brings, so the crystal may be unstable against one.", "The values with spin–orbit coupling rest on a further run, with no atom moved. All the others leave it out.", "The hull is built from a list of measured and predicted phases of these elements, in the same method. Most of those were relaxed by a learned potential and then loosely by DFT, which in a few left the potential's cell as it was.", "A label such as Ge1 counts that element's sites, in the structure's order.", "The formation energy is relative to bcc K, diamond Ge and trigonal Te.", "Our list of phases has no other structure of this formula, so none was compared."], "caution": "Some of these results are doubtful; see the notes after them.", "values": {"formation_energy_eV_per_atom": -0.437, "energy_above_hull_meV_per_atom": 45, "cohesive_energy_eV_per_atom": 3.09, "band_gap_eV": 0.12, "gap_is_direct": false, "least_direct_gap_eV": 0.23, "density_g_per_cm3": 4.67, "volume_Å3_per_atom": 33.23, "magnetic_order": "none", "formation_energy_with_spin_orbit_eV_per_atom": -0.434, "band_gap_with_spin_orbit_eV": 0.12, "least_direct_gap_with_spin_orbit_eV": 0.2, "dimensions_of_bonding": 3, "is_polar": false, "nearest_neighbours_Å": {"Ge–Te": 2.65, "K–Te": 3.49}, "neighbours": {"K": "7 Te at 3.49 to 3.66 Å", "Ge1": "6 Te (4 at 2.97 and 2 at 2.98 Å) [GeTe₆ octahedron]", "Ge2": "4 Te (1 at 2.65, 1 at 2.72 and 2 at 2.75 Å) [GeTe₄ tetrahedron, angles 102 to 120°]", "Te1": "2 Ge at 2.72 Å (180° apart) and 4 K at 3.49 Å", "Te2": "3 Ge (2 at 2.75 and 1 at 2.98 Å) and 2 K at 3.66 Å", "Te3": "3 Ge (1 at 2.65 and 2 at 2.97 Å) and 3 K (1 at 3.52 and 2 at 3.65 Å)"}, "shortest_distances_of_other_pairs_Å": {"Ge–Ge": 3.78}, "lowest_mixture_of_other_formulas": [{"formula": "K2GeTe3", "space_group": "Cmce", "share_of_atoms": 0.6, "formation_energy_eV_per_atom": -0.757, "structure_is_by_analogy": true}, {"formula": "GeTe", "space_group": "R-3m", "share_of_atoms": 0.4, "formation_energy_eV_per_atom": -0.069, "structure_is_from": "Alexandria"}], "energy_above_that_mixture_meV_per_atom": 45}, "structure": {"cell": {"a": 16.181, "b": 4.276, "c": 11.23, "beta": 121.2}, "sites": [["K", "4i", 0.1748, 0, 0.748], ["Ge", "2a", 0, 0, 0], ["Ge", "4i", 0.4415, 0, 0.688], ["Te", "2d", 0, 0.5, 0.5], ["Te", "4i", 0.1598, 0, 0.2975], ["Te", "4i", 0.4, 0, 0.0616]], "relaxed_in": "r²SCAN+rVV10", "before_relaxation": {"source": "a calculated one from the Alexandria database", "space_group": "C2/m", "cell": {"a": 16.563, "b": 4.357, "c": 11.338, "beta": 119.76}, "sites": [["K", "4i", 0.1733, 0, 0.7431], ["Ge", "2a", 0, 0, 0], ["Ge", "4i", 0.4463, 0, 0.6941], ["Te", "2d", 0, 0.5, 0.5], ["Te", "4i", 0.1527, 0, 0.2902], ["Te", "4i", 0.4007, 0, 0.0602]]}}, "notes_on_the_results": {"notes": ["With a gap as narrow as this crystal's, r²SCAN+rVV10 can put the wrong valley lowest, as it does in Ge.", "Through its 6 Te, Ge1 shares edges with 6 Ge. Through its 4 Te, Ge2 shares edges with 2 Ge, and corners with 3 Ge (Ge–Te–Ge 102 to 180°). That count leaves out K.", "No moments survive from a start with parallel spins.", "The band gap is indirect, from a point near k = (0.24, 0.1, −0.45) to a point near k = (0.17, 0, −0.29). At their nearest, the two edges' k-points lie 0.18 Å⁻¹ apart. The least direct gap lies at a point near k = (0.17, 0, −0.35). Here k is in the reciprocal axes of the conventional cell.", "Spin–orbit coupling changes the gap by at most a third, and on average narrows the direct gaps by under a third of the least one, so the bands are taken not to be inverted by it.", "In r²SCAN+rVV10, a gap as narrow as this crystal's is often half the real one, or less."], "on_the_method": {"known_error": "On compounds with a large volume per atom in our tests, it missed measured formation enthalpies by 0.06 eV per atom and volumes by 1.7% on average. Its competing phases and elements may have used any of our builds. Put on one zero, their energies agreed within 0.13 meV per atom in nine of ten, but about one magnetic run in fifty ended in another state."}}, "run_times": {"relaxation_and_ground_state": ["The learned potential PET-MAD, first guess at the structure, which DFT may not use (10 atoms): 13 s on 4 vCPUs (AMD EPYC).", "r²SCAN+rVV10 single point, 4 runs (10 atoms): from 14 s (40 k-points, light settings) to 24 s (40 k-points, spin-polarised, light settings) on 4 vCPUs (Intel Xeon), summing to 75 s.", "r²SCAN+rVV10 single point (10 atoms, 135 k-points): 10 s on 16 vCPUs (Intel Xeon).", "r²SCAN+rVV10 relaxation (10 atoms, 60 k-points, 7 steps): 19 s on 16 vCPUs (Intel Xeon).", "r²SCAN+rVV10 single point with band energies, 3 runs (10 atoms, 81 k-points): from 10 s (bands at 45 k-points) to 18 s (bands at 133 k-points) on 16 vCPUs (Intel Xeon), summing to 44 s.", "r²SCAN+rVV10 single point with band energies (10 atoms, 81 k-points, bands at 10 k-points): 18 s on 4 vCPUs (Intel Xeon).", "r²SCAN+rVV10+SOC single point with band energies, 2 runs (10 atoms, 40 k-points): 13 s (bands at 14 k-points) and 29 s (with a search for the band edges over many further k-points) on 16 vCPUs (Intel Xeon).", "Together these used 38 vCPU-minutes."]}}